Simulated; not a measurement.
{"formula": "Ca4AsI5", "space_group": "C2/m", "property": "orbital make-up of the electronic states", "method": {"name": "r²SCAN+rVV10, with Löwdin's projections of the states", "program": "our DFT code", "known_error": "In our tests on 61 crystals, our DFT code and VASP agreed within 0.05 eV on a centre and 1 point on a share nine times in ten, but another choice of orbitals often changes a share by 10 to 60% of itself, and typically moves a centre by 0.1 eV, or by 0.3 for an early metal's d and 0.7 for a metal's p."}, "notes": ["Our DFT code projects the states on free atoms' orbitals, made orthogonal by Löwdin's method, and our own script averages over energy, so counts and shares are approximate.", "A shell's centre is the mean energy of the middle 80% of its filled states, over all its element's atoms, and its marks are the means around their 10% and 90% points. Its count includes its share of the bonds, so a formally empty shell has one too.", "Energies are from the valence-band top, and states are counted down to −17 eV. A shell may have gaps between its marks, so its centre is a mean and needn't be a level. Weight in a distant band can pull a mark far out, and the centre too.", "The shares of the highest filled and the lowest empty state are means over any states that are degenerate with them. Those within 0.3 eV can differ, since a flatter band nearby can outweigh that state.", "The rest of the states lies in shells that aren't named, such as most elements' outer s, or in no orbital, as between the atoms. Most metals' empty p shells aren't projected on, so their neighbours' counts and shares take in part of that weight.", "The empty d shell of Ca is projected on for the shares, and not for the counts.", "The d shell of Ca is wide enough to take in part of the neighbours' states, so its weight in the filled states can be too high.", "These states are calculated without spin–orbit coupling, which would split I 5p.", "The remaining notes are on the crystal's structure and ground state.", "The gap of a halide in r²SCAN+rVV10 is typically 25 to 35% too narrow, by our tests."], "values": {"filled_shells": {"As 4s": {"electrons_per_atom": 1.8, "centre_eV": -8.9, "lower_mark_eV": -9.0, "upper_mark_eV": -8.6}, "As 4p": {"electrons_per_atom": 5.1, "centre_eV": -0.65, "lower_mark_eV": -1.7, "upper_mark_eV": -0.3}, "I 5p": {"electrons_per_atom": 5.7, "centre_eV": -2.67, "lower_mark_eV": -3.7, "upper_mark_eV": -1.8}}, "shares_within_0.3_eV_of_the_valence_band_top_percent": {"As 4p": 70, "Ca 3d": 23, "I 5p": 5, "the rest": 2}, "shares_within_0.3_eV_of_the_conduction_band_bottom_percent": {"Ca 3d": 88, "I 5p": 3, "the rest": 9}, "shares_of_the_highest_filled_state_percent": {"As 4p": 72, "Ca 3d": 21, "I 5p": 6, "the rest": 1}, "shares_of_the_lowest_empty_state_percent": {"Ca 3d": 89, "I 5p": 2, "the rest": 10}}, "structure": {"cell": {"a": 19.235, "b": 4.385, "c": 8.723, "beta": 103.72}, "sites": [["Ca", "4i", 0.1551, 0, 0.0865], ["Ca", "4i", 0.4978, 0, 0.7738], ["As", "2a", 0, 0, 0], ["I", "2c", 0, 0, 0.5], ["I", "4i", 0.3302, 0, 0.1672], ["I", "4i", 0.3307, 0, 0.6575]], "relaxed_in": "r²SCAN+rVV10", "starting_structure": "a calculated one from the Alexandria database"}, "ground_state": {"method": "r²SCAN+rVV10", "program": "our DFT code", "energy_above_hull_meV_per_atom": 8, "magnetic_order": "none"}, "run_times": {"this_property": ["Our DFT code, r²SCAN+rVV10 single point with density of states, 2 runs (10 atoms, 108 k-points, 1,183-point k-mesh for the density of states): 81 to 87 s each on 16 vCPUs (Intel Xeon).", "Of these, the runs added for the analysis of the shells (methods run: r²SCAN+rVV10) used 22 vCPU-minutes.", "Of these, the runs added for the analysis of the band edges (methods run: r²SCAN+rVV10) used 23 vCPU-minutes.", "A calculation may also rest on runs that weren't added for it."]}}